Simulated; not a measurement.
{"material": "amorphous Hf₈₈Sr₁₂ oxynitride with 21% N", "family": "amorphous high-κ oxides", "design": {"base": "Hf", "second": "Sr", "second_percent": 12, "third": null, "third_percent": 0, "fourth": null, "fourth_percent": 0, "nitrogen": 21}, "nominal_atomic_percent": {"Hf": 32.58, "N": 13.23, "O": 49.76, "Sr": 4.44}, "method": "One cell of this glass, which learned potentials quenched from the melt and DFT then relaxed. One cell's values scatter about the glass's. Springs kept the hot anions from pairing. So fast a quench leaves more disorder than a real glass has, and the composition may really crystallise or unmix. VASP then calculated the cells in r²SCAN+rVV10 at one k-point, without spin. A cell counts as relaxed if no force is over 0.15 eV/Å. A learned potential proposes how the ions follow a strain or a field, and directions in which it slides are pinned. That can leave one cell's modulus a fifth too high. The moduli are Voigt's averages, an upper bound. Neighbours are counted within 1.32 times the cation's usual distance to its three nearest anions, and their means are over the cations. The mean bond length averages each kind of bond's median. The formation energy is from the elements' crystals and molecules, whose runs had their own cutoff and k-meshes, with no correction. The electrons' responses are plain r²SCAN's. The spectrum is of independent electrons on a finer mesh, with the empty bands raised by HSE06's shift. Tauc's line is fitted where α is 30,000 to 200,000 per cm, and no gap is given where it ends well below the cells' lowest transitions. The index is at 633 nm, from ε∞ in a finite field, with that spectrum's dispersion.", "check_against_measurements": {"summary": "Against measurements on dense films and bulk glasses of oxides and oxynitrides, this method's mean error, and its root-mean-square error in a change, were: density 1% low and 5% (45 cases); Young's modulus 18% low and 21% (29 cases); index 1% high and 3% (34 cases); dielectric constant κ 3% low and 37% (76 cases); Tauc gap 13% low and 23% (31 cases, and 1 with no value). Over amorphous materials of all sorts, they were 1% high and 2% for 50 bond lengths, and 1% high and 13% for 53 coordination numbers. No formation energy or thermal conductivity was compared.", "properties": {"density": {"bar": "met", "least_change_taken_as_resolved": "12%"}, "Young's modulus": {"bar": "missed, with an error in a change of 21% (23% among films), against a bar of 11% and 64% for predicting no change", "least_change_taken_as_resolved": "26%"}, "refractive index": {"bar": "missed, with an error in a change of 4.1% among films, against a bar of 3.5% and 19% for predicting no change", "least_change_taken_as_resolved": "7%"}, "dielectric constant κ": {"bar": "missed, with an error in a change of 37% (45% among films), against a bar of 15% and 90% for predicting no change", "least_change_taken_as_resolved": "57%"}, "Tauc gap": {"bar": "missed, with an error in a change of 23%, against a bar of 9% and 39% for predicting no change", "least_change_taken_as_resolved": "26%"}, "mean bond length": {"bar": "missed, with an error in a change of 2.7% among films, against a bar of 2% and 22% for predicting no change", "least_change_taken_as_resolved": "4%"}, "mean coordination number": {"bar": "missed, with an error in a change of 13% (15% among films), against a bar of 10% and 69% for predicting no change", "least_change_taken_as_resolved": "17%"}}}, "atoms_in_the_cell": {"Hf": 31, "N": 12, "O": 49, "Sr": 5}, "density_g_per_cm3": 8.963, "youngs_modulus_gpa": 123.739, "mean_coordination": 6.25, "mean_bond_length_angstrom": 2.206, "formation_energy_ev_per_atom": -3.259, "static_dielectric_constant": 21.437, "refractive_index": 2.181, "tauc_gap_ev": 4.281, "bulk_modulus_gpa": 109.473, "shear_modulus_gpa": 47.17, "electronic_dielectric_constant": 4.561, "hse06_gap_between_levels_at_gamma_ev": 4.437, "failures": [], "structure_from_the_learned_potential": {"cubic_cell_side_angstrom": 10.885, "positions_angstrom": {"Hf": [[2.339, 10.011, 4.275], [4.256, 1.992, 4.97], [2.087, 0.094, 7.334], [5.448, 8.907, 3.874], [3.778, 7.747, 6.988], [7.642, 9.093, 1.322], [6.052, 5.929, 1.536], [10.415, 8.968, 3.053], [7.746, 8.657, 6.214], [5.803, 4.498, 8.953], [2.65, 6.423, 3.204], [2.318, 2.675, 9.509], [2.347, 4.941, 6.147], [8.169, 6.565, 3.828], [0.586, 10.052, 9.913], [7.259, 3.668, 3.229], [10.218, 0.518, 5.679], [3.988, 3.401, 1.304], [5.934, 7.436, 9.148], [7.027, 2.115, 6.528], [4.29, 0.217, 1.877], [10.44, 5.969, 1.625], [10.534, 4.363, 4.345], [8.539, 10.489, 8.964], [8.945, 7.068, 9.531], [5.542, 5.581, 5.734], [2.301, 8.757, 1.202], [7.496, 0.594, 3.61], [6.687, 1.984, 0.5], [8.576, 5.227, 6.897], [0.106, 3.167, 7.234]], "N": [[2.407, 0.666, 9.239], [6.269, 2.197, 4.355], [7.581, 5.616, 8.925], [4.771, 1.575, 0.478], [7.454, 6.606, 5.827], [8.519, 4.451, 4.685], [1.473, 6.764, 1.556], [0.315, 10.559, 4.203], [5.01, 6.143, 7.738], [0.103, 4.977, 6.316], [6.645, 7.761, 2.646], [6.091, 3.8, 1.372]], "O": [[4.008, 5.424, 2.037], [3.659, 8.289, 3.026], [6.225, 10.441, 2.295], [1.763, 4.873, 4.164], [7.373, 8.654, 8.275], [0.495, 3.511, 9.215], [10.026, 0.671, 9.728], [7.327, 10.705, 10.663], [1.324, 8.195, 3.903], [8.097, 5.427, 1.996], [6.865, 2.835, 9.623], [5.417, 8.122, 5.725], [2.735, 9.294, 6.176], [5.308, 6.035, 10.508], [9.11, 8.348, 4.627], [0.388, 1.135, 7.239], [2.174, 6.566, 7.419], [6.513, 4.093, 6.925], [2.537, 0.921, 5.447], [4.093, 9.604, 0.614], [2.104, 3.008, 0.601], [7.29, 7.716, 10.749], [4.523, 8.739, 8.569], [3.58, 2.252, 2.905], [10.234, 6.348, 3.632], [8.96, 3.201, 7.487], [3.605, 6.436, 5.226], [2.384, 10.655, 2.313], [8.459, 1.264, 5.259], [1.899, 8.462, 10.195], [5.08, 1.541, 6.772], [2.234, 3.343, 7.397], [6.124, 5.376, 3.723], [9.525, 6.902, 7.646], [10.621, 4.053, 2.245], [3.975, 3.823, 9.756], [0.461, 9.674, 1.161], [4.115, 3.952, 5.493], [0.885, 9.574, 7.977], [10.862, 2.479, 5.042], [10.211, 5.845, 10.475], [6.94, 9.968, 4.891], [9.261, 9.939, 6.857], [8.831, 10.265, 2.563], [7.297, 0.705, 7.89], [9.293, 7.83, 1.698], [4.37, 10.707, 4.023], [9.725, 8.95, 9.761], [8.02, 2.02, 2.143]], "Sr": [[0.301, 7.862, 6.296], [1.861, 6.066, 9.865], [0.947, 1.825, 2.526], [9.242, 3.514, 10.116], [5.045, 0.148, 9.174]]}}, "structure_relaxed_by_dft": {"cubic_cell_side_angstrom": 10.865, "positions_angstrom": {"Hf": [[2.351, 9.984, 4.269], [4.238, 1.998, 4.946], [2.093, 0.092, 7.331], [5.45, 8.905, 3.872], [3.765, 7.735, 6.968], [7.654, 9.094, 1.31], [6.089, 5.972, 1.471], [10.406, 8.897, 3.064], [7.726, 8.646, 6.22], [5.778, 4.481, 8.923], [2.669, 6.408, 3.202], [2.29, 2.666, 9.507], [2.328, 4.937, 6.15], [8.147, 6.558, 3.823], [0.585, 10.043, 9.918], [7.254, 3.679, 3.192], [10.195, 0.507, 5.664], [3.995, 3.434, 1.246], [5.886, 7.414, 9.14], [7.013, 2.116, 6.514], [4.296, 0.239, 1.883], [10.415, 5.948, 1.608], [10.521, 4.359, 4.332], [8.535, 10.465, 8.929], [8.899, 7.07, 9.527], [5.525, 5.57, 5.694], [2.316, 8.752, 1.208], [7.487, 0.597, 3.598], [6.692, 1.982, 0.461], [8.547, 5.218, 6.898], [0.094, 3.138, 7.229]], "N": [[2.385, 0.645, 9.253], [6.264, 2.209, 4.344], [7.556, 5.58, 8.951], [4.779, 1.581, 0.458], [7.437, 6.598, 5.825], [8.502, 4.454, 4.664], [1.473, 6.754, 1.556], [0.32, 10.503, 4.207], [4.984, 6.13, 7.717], [0.086, 4.959, 6.317], [6.668, 7.768, 2.657], [6.13, 3.836, 1.293]], "O": [[4.027, 5.441, 2.011], [3.653, 8.286, 3.061], [6.222, 10.414, 2.304], [1.758, 4.873, 4.162], [7.395, 8.592, 8.311], [0.463, 3.484, 9.213], [10.005, 0.688, 9.702], [7.313, 10.682, 10.638], [1.334, 8.164, 3.907], [8.121, 5.433, 1.973], [6.817, 2.765, 9.515], [5.413, 8.094, 5.712], [2.72, 9.28, 6.168], [5.212, 6.026, 10.458], [9.087, 8.328, 4.64], [0.386, 1.116, 7.221], [2.16, 6.56, 7.416], [6.497, 4.101, 6.896], [2.519, 0.925, 5.425], [4.123, 9.567, 0.644], [2.091, 2.98, 0.617], [7.207, 7.625, 10.807], [4.527, 8.746, 8.527], [3.607, 2.265, 2.871], [10.22, 6.356, 3.615], [8.93, 3.178, 7.472], [3.586, 6.429, 5.23], [2.393, 10.642, 2.313], [8.444, 1.261, 5.247], [1.908, 8.453, 10.184], [5.051, 1.566, 6.763], [2.224, 3.333, 7.406], [6.124, 5.387, 3.688], [9.5, 6.884, 7.654], [10.593, 4.034, 2.235], [3.95, 3.811, 9.789], [0.471, 9.668, 1.166], [4.093, 3.953, 5.48], [0.89, 9.55, 7.979], [10.831, 2.467, 5.034], [10.196, 5.85, 10.445], [6.934, 9.959, 4.897], [9.267, 9.903, 6.869], [8.829, 10.229, 2.591], [7.271, 0.628, 7.806], [9.294, 7.821, 1.667], [4.379, 10.711, 4.026], [9.69, 8.947, 9.792], [8.0, 2.009, 2.127]], "Sr": [[0.292, 7.859, 6.309], [1.894, 6.059, 9.856], [0.943, 1.806, 2.511], [9.197, 3.548, 10.123], [5.064, 0.177, 9.127]]}}, "run_times": ["melt and quench on the learned potential PET-MAD-S 1.6 (with VASP's single points, to correct its pressure), 6 runs (97 to 105 atoms): 8,205 to 9,566 s each on 4 vCPUs (AMD EPYC).", "r²SCAN+rVV10 relaxation in VASP, 6 runs (97 to 105 atoms): 488 to 1,349 s each on 16 vCPUs (AMD EPYC, Intel Xeon).", "r²SCAN response to a field in VASP, 4 runs (97 to 105 atoms): 1,703 to 2,790 s each on 16 vCPUs (AMD EPYC).", "r²SCAN+rVV10 force constants in VASP, 4 runs (97 to 105 atoms): 564 to 662 s each on 16 vCPUs (AMD EPYC).", "r²SCAN+rVV10 elastic constants in VASP, 6 runs (97 to 105 atoms): 1,114 to 4,476 s each on 16 vCPUs (AMD EPYC).", "HSE06 levels in VASP, 4 runs (97 to 105 atoms): 319 to 508 s each on 16 vCPUs (AMD EPYC).", "r²SCAN optical spectrum in VASP, 4 runs (97 to 105 atoms): 680 to 1,052 s each on 16 vCPUs (AMD EPYC)."]}